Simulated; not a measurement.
{"formula": "CoPtGeAs", "space_group": "P3m1", "property": "magnetic ground state among collinear orders", "method": {"name": "r²SCAN", "program": "dft", "known_error": "On metals of V to Ni other than oxides and halides in our tests, it told rightly whether a magnet has a net moment or is an antiferromagnet in 82 of 96, made strong magnets' net moments 14% too large on average, and gave moments to 13 of 22 that have no magnetic order. Its competing phases and elements may have used any of our builds. Put on one zero, their energies agreed within 0.13 meV per atom in nine of ten, but about one magnetic run in fifty ended in another state."}, "notes": ["The moments are spins alone, and a site's is that within a sphere whose radius is about 0.4 of its atom's shortest bond.", "The values with spin–orbit coupling rest on a further run, with no atom moved and the spins started along c. All the others leave it out.", "r²SCAN puts the magnetic metals Cr, Fe and Co too low in energy beside many of their compounds, so one that has been made can seem unstable, most of all where that element is among its competing phases.", "Plain r²SCAN's moments in the antiferromagnetic metals that we tested were about right where the measured ones are large, but 1 to 2 μB too high where those are about 2 μB or less. Plain r²SCAN also gives moments, small or large, to many metals that have no magnetic order."], "values": {"magnetic_order": "antiferromagnetic", "kind_of_order_is_decided_in_this_method": false, "net_moment_μB_per_formula_unit": 0.0, "site_moments_μB": {"Co": [0.33, -0.33]}, "with_spin_orbit": {"sizes_of_spin_moments_μB": {"Co": 0.12}}, "without_it_on_the_same_k_points": {"sizes_of_spin_moments_μB": {"Co": 0.18}}}, "structure": {"cell": {"a": 3.683, "c": 5.186}, "sites": [["Co", "1a", 0, 0, 0], ["Pt", "1a", 0, 0, 0.499], ["Ge", "1b", "1/3", "2/3", 0.766], ["As", "1c", "2/3", "1/3", 0.1998]], "relaxed_in": "r²SCAN", "starting_structure": "a calculated one from the Alexandria database"}, "ground_state": {"method": "r²SCAN", "program": "dft", "energy_above_hull_meV_per_atom": 125}, "notes_on_the_results": {"notes": ["The magnetic order is undecided, since the lowest states are too close to rank with confidence. The values are for one of them. Spins are opposed in 2/3 of the Co–Co pairs at 3.68 Å and in none at 5.19 Å. The spins form alternating (100) layers, 3.2 Å apart. DFT often gives a metal weak moments that the real one lacks, so this one's may not be real.", "This is the lowest state found from five collinear starts. With the two compared states relaxed and with the full k-points, this state lies 1.0 meV per Co below the state without moments."]}}